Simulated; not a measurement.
{"formula": "Y2Ir3Si5", "space_group": "Ibam", "property": "Mössbauer parameters", "of": {"nucleus": "193Ir"}, "method": {"name": "r²SCAN", "program": "dft", "known_error": "These runs use's own PAW data, which differ from the ground state's."}, "notes": ["Spin–orbit coupling is left out, which can move the gradients at and beside Ir. In our tests it moved some heavy elements' by next to nothing, and Bi's in Bi₂Se₃ by over half."], "structure": {"cell": {"a": 9.944, "b": 11.415, "c": 5.815}, "sites": [["Y", "8j", 0.2292, 0.3695, 0], ["Ir", "4a", 0, 0, 0.25], ["Ir", "8j", 0.1146, 0.6395, 0], ["Si", "4b", 0.5, 0, 0.25], ["Si", "8g", 0, 0.2268, 0.25], ["Si", "8j", 0.1548, 0.1061, 0]], "relaxed_in": "r²SCAN", "starting_structure": "a guess, made by putting other elements into another crystal's structure, and relaxing or resizing it with learned potentials"}, "values": {"sites": {"Ir1": {"isomer_shift_mm_per_s": -0.15, "quadrupole_splitting_mm_per_s": -2.91, "Vzz_1e21_V_per_m2": -17.8, "asymmetry": 0.59, "Vzz_axis": "along a"}, "Ir2": {"isomer_shift_mm_per_s": 0.97, "quadrupole_splitting_mm_per_s": -1.34, "Vzz_1e21_V_per_m2": -8.57, "asymmetry": 0.25, "Vzz_axis": "at 51° to its shortest bond (to Si)"}}, "mean_isomer_shift_mm_per_s": 0.6}, "ground_state": {"method": "r²SCAN", "program": "dft", "energy_above_hull_meV_per_atom": 0, "magnetic_order": "none"}, "notes_on_the_results": {"notes": ["The parameters are for atoms at rest. Velocities are for the γ ray of 73 keV. The splitting has the sign of eQVzz, for the ground level's tabulated quadrupole moment Q of +751 mb (Stone, IAEA, INDC(NDS)-0833, 2021). A site's number counts its element's sites in the structure's order.", "By Löwdin's projections in the DFT code, Ir1's d orbitals hold 8.08 electrons, and dxy + dx²−y² − (dxz + dyz)/2 − dz² is −0.13, with z along the axis of Vzz; Ir2's d orbitals hold 8.14 electrons, and dxy + dx²−y² − (dxz + dyz)/2 − dz² is +0.07, with z along the axis of Vzz. These counts move charge from anions to cations, so they compare only between sites with like neighbours, and to about 0.03 electron. A positive imbalance makes Vzz more positive, but uneven p orbitals, which aren't counted, often outweigh it.", "The isomer shift is against Ir metal, from the density at the nucleus by a straight line that is fitted to the measured shifts of 7 sites. So few sites make the known error itself unsure, and five of them are complex ions, which we calculated in salts of our own choice.", "The remaining notes are on the crystal's structure and ground state.", "The crystal's relaxation began in space group C2/c with 20 atoms in the primitive cell, and ended within 0.03 Å of the higher symmetry of space group Ibam."]}, "run_times": {"this_property": ["r²SCAN single point with electric field gradients (20 atoms, 576 k-points): 1.9 min on 16 vCPUs (Intel Xeon).", "r²SCAN single point with electric field gradients on a coarser k-mesh as a check (20 atoms, 288 k-points): 94 s on 4 vCPUs (Intel Xeon).", "r²SCAN single point (20 atoms, 288 k-points): 16 s on 16 vCPUs (AMD EPYC).", "Together these used 40 vCPU-minutes."]}}